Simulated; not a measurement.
{"formula": "CaPdP2O7", "space_group": "Imma", "property": "point defect", "of": {"defect": "Cl on O's site", "site": ["O", "16j", 0.2192, 0.1374, 0.4434]}, "method": {"name": "HSE06 supercell at one k-point, with the atoms held where r²SCAN left them after a search in PBEsol, and corrected for its size", "program": "VASP 6.6.1, with our DFT code for the band gap and the permittivities, and pydefect 0.10.1 for the correction"}, "notes": ["Only the nearest neighbours are listed, so longer bonds may be left out."], "caution": "Some of these results are doubtful; see the notes after them.", "structure": {"cell": {"a": 5.873, "b": 12.963, "c": 7.26}, "sites": [["Ca", "4a", 0, 0, 0], ["Pd", "4c", 0.25, 0.25, 0.25], ["P", "8h", 0, 0.1398, 0.5616], ["O", "4e", 0, 0.25, 0.6632], ["O", "8h", 0, 0.0574, 0.7031], ["O", "16j", 0.2192, 0.1374, 0.4434]], "relaxed_in": "r²SCAN", "starting_structure": "a calculated one from the Materials Cloud three-dimensional crystals database, as copied in the data set Massive Atomic Diversity"}, "values": {"host_band_gap_eV": 2.37, "stable_charges": [1, 0], "transition_levels": [{"charges": "+1/0", "above_valence_band_eV": 0.96, "below_conduction_band_eV": 1.42}]}, "ground_state": {"method": "r²SCAN", "program": "our DFT code", "energy_above_hull_meV_per_atom": 0, "magnetic_order": "none"}, "notes_on_the_results": {"notes": ["Charges from +1 to −1 were calculated, in a supercell of 110 atoms whose images lie 11.5 Å apart. There, at one mean-value k-point, away from Γ, VASP relaxed ten defect structures with PBEsol, and then, with r²SCAN, the best at each charge that the defect held. A relaxation stops, often at its first step in the second functional, once it is predicted to gain under 4 meV more in the first or 8 meV in the second, and that gain is counted. One that runs out of steps may have up to 50 meV left. The size correction (after Kumagai and Oba) uses a static permittivity of 6.6 to 15.7 by axis. Of three sites it is on the one that is lowest at a charge of +1, by 0.36 and 0.65 eV in PBEsol. Its other charges were started only there, and on another site its levels may differ.", "VASP then ran HSE06 on two of the defect's structures and on the perfect cell, with the atoms held. Those are the states that were stable in r²SCAN or might become so, and the hybrid hasn't tested any other charge. The valence-band top is the perfect cell's highest level, moved by r²SCAN's step from its k-point to the true top, and the gap of 2.4 eV is HSE06's by our DFT code.", "As the Fermi level rises through the gap, the defect's charge goes from +1 to 0. (+1/0) lies 0.96 eV above the valence-band top and 1.42 eV below the conduction-band bottom. No negative state was found to be stable in the gap.", "Counting from the valence-band top, the study from r²SCAN's energies, in the same gap, has (+1/0) at 1.04 eV.", "At a charge of +1, it has 1 P at 2.08 Å, 1 Pd at 2.27 Å and 1 Ca at 2.76 Å, where O had 1 P at 1.55 Å, 1 Pd at 2.03 Å and 1 Ca at 2.46 Å. At a charge of 0, with one unpaired electron and 79% of the atoms' spin on one Pd, it has 1 P at 2.04 Å, 1 Pd at 2.32 Å and 1 Ca at 2.76 Å, where O had 1 P at 1.55 Å, 1 Pd at 2.03 Å and 1 Ca at 2.46 Å.", "At a charge of −1 the extra electrons spread widely from each of the search's usual starting structures that settled in PBEsol, whose conduction band lies too low. So two distorted starting structures were relaxed again at a k-point where that band lies 0.10 eV higher. None gave a settled structure with those electrons localised in the gap. A DX centre isn't ruled out.", "The remaining notes are on the crystal's structure and ground state.", "In our tests on compounds of Rh, Ir, Pd, Pt or Au with oxygen or a halogen, so narrow a gap in r²SCAN was typically 45 to 65% narrower than HSE06's, which may itself be too wide."], "on_the_method": {"known_error": "Twenty donors' levels were 0.13 eV from measured ones on average, but the eight deeper than 0.1 eV were 0.3 off and the worst 1.2."}}, "run_times": {"this_property": ["Our DFT code, r²SCAN single point (22 atoms, 32 k-points): 9 s on 4 vCPUs (AMD EPYC).", "Our DFT code, HSE06 single point with band energies (22 atoms, 75 k-points, bands at 2 k-points): 2.6 min on 16 vCPUs (AMD EPYC).", "Our DFT code, r²SCAN single point with band energies (22 atoms, 75 k-points, bands at 4 k-points): 14 s on 4 vCPUs (AMD EPYC).", "Our DFT code, r²SCAN DFPT Γ-point phonons, permittivity and Born charges with their ground state (22 atoms, 135 k-points, further k-points of its own for the field's response): 3.1 min on 16 vCPUs (AMD EPYC).", "pydefect, finite-size charge corrections, 10 runs: 2 to 4 s each on 4 vCPUs, summing to 26 s.", "Its runs, timed or not, include those on the perfect crystal, and the semilocal search for the defect's structures."]}}